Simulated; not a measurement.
{"formula": "K6PbBr8", "space_group": "R-3", "property": "relaxed structure and formation energy", "method": {"name": "r²SCAN+rVV10", "program": "dft"}, "notes": ["A learned potential took the relaxation's first steps, and DFT finished it. No distortion of lower symmetry was looked for, except any that an order of spins or orbitals brings, so the crystal may be unstable against one.", "The values with spin–orbit coupling rest on a further run, with no atom moved. All the others leave it out. In our tests on four compounds of Pb, formation energies lay 0.12 eV per atom below measured enthalpies on average without the coupling, and 0.03 below with it.", "The hull is built from a list of measured and predicted phases of these elements, in the same method. Most of those were relaxed by a learned potential and then loosely by DFT, which in a few left the potential's cell as it was.", "Without spin–orbit coupling, which lowers free atoms of Tl, Pb, Bi and Po, the cohesive energy is too high.", "A label such as Br1 counts that element's sites, in the structure's order.", "The formation energy is relative to bcc K, fcc Pb and solid Br₂.", "Our list of phases has no other structure of this formula, so none was compared.", "Without spin–orbit coupling, the gap in r²SCAN+rVV10 of a halide of Tl or Pb is typically about 10% too narrow.", "With spin–orbit coupling a gap in r²SCAN+rVV10 is usually too narrow, so it needn't be nearer the real one than the gap without."], "structure": {"cell": {"a": 9.633, "c": 19.379}, "sites": [["K", "18f", 0.0143, 0.4002, 0.922], ["Pb", "3a", 0, 0, 0], ["Br", "6c", 0, 0, 0.3386], ["Br", "18f", 0.0095, 0.2617, 0.089]], "relaxed_in": "r²SCAN+rVV10", "before_relaxation": {"source": "a calculated one from the Alexandria database", "space_group": "R-3", "cell": {"a": 9.858, "c": 19.84}, "sites": [["K", "18f", 0.0187, 0.4028, 0.9216], ["Pb", "3a", 0, 0, 0], ["Br", "6c", 0, 0, 0.3384], ["Br", "18f", 0.013, 0.2586, 0.0879]]}}, "values": {"formation_energy_eV_per_atom": -1.769, "energy_above_hull_meV_per_atom": 32, "cohesive_energy_eV_per_atom": 3.13, "band_gap_eV": 4.42, "gap_is_direct": false, "least_direct_gap_eV": 4.46, "density_g_per_cm3": 3.46, "volume_Å3_per_atom": 34.61, "magnetic_order": "none", "formation_energy_with_spin_orbit_eV_per_atom": -1.748, "band_gap_with_spin_orbit_eV": 3.62, "least_direct_gap_with_spin_orbit_eV": 3.64, "dimensions_of_bonding": 3, "is_polar": false, "nearest_neighbours_Å": {"Pb–Br": 3.02, "K–Br": 3.26}, "neighbours": {"K": "7 Br at 3.26 to 3.49 Å", "Pb": "6 Br at 3.02 Å [PbBr₆ octahedron]", "Br1": "6 K (3 at 3.28 and 3 at 3.39 Å)", "Br2": "1 Pb at 3.02 Å and 5 K at 3.26 to 3.49 Å"}, "shortest_distances_of_other_pairs_Å": {"K–K": 3.67}, "lowest_mixture_of_other_formulas": [{"formula": "KBr", "space_group": "Fm-3m", "share_of_atoms": 0.733, "formation_energy_eV_per_atom": -1.979, "structure_is_from": "the Materials Project"}, {"formula": "KPb2Br5", "space_group": "P2_1/c", "share_of_atoms": 0.267, "formation_energy_eV_per_atom": -1.308, "structure_is_from": "the Materials Project"}], "energy_above_that_mixture_meV_per_atom": 32}, "notes_on_the_results": {"notes": ["No moments survive from a start with parallel spins.", "The band gap is indirect, from the zone-boundary point k = (0, 0, 1.5) to the zone-boundary point k = (0.5, 0, 0.5). The least direct gap lies at a point near k = (0.33, 0.1, 0.36). Here k is in the reciprocal axes of the conventional cell."], "on_the_method": {"known_error": "On compounds with a large volume per atom in our tests, it missed measured formation enthalpies by 0.06 eV per atom and volumes by 1.7% on average. Its competing phases and elements may have used any of our builds. Put on one zero, their energies agreed within 0.13 meV per atom in nine of ten, but about one magnetic run in fifty ended in another state."}}, "run_times": {"relaxation_and_ground_state": ["The learned potential PET-MAD, first guess at the structure, which DFT may not use (15 atoms): 10 s on 4 vCPUs (Intel Xeon).", "r²SCAN+rVV10 single point, 2 runs (15 atoms): 7 s (16 k-points) and 11 s (3×3×3 k-mesh, spin-polarised) on 4 vCPUs (Intel Xeon).", "r²SCAN+rVV10 single point (15 atoms, 80 k-points): 21 s on 16 vCPUs (Intel Xeon).", "r²SCAN+rVV10 relaxation (15 atoms, 3×3×3 k-mesh, 5 steps): 6 s on 16 vCPUs (AMD EPYC).", "r²SCAN+rVV10 single point with band energies, 3 runs (15 atoms, 3×3×3 k-mesh): from 6 s (bands at 44 k-points) to 9 s (bands at 33 k-points) on 16 vCPUs, summing to 21 s.", "r²SCAN+rVV10+SOC single point with band energies, 2 runs (15 atoms, 16 k-points): 6 s (bands at 12 k-points) and 11 s (with a search for the band edges over many further k-points) on 16 vCPUs.", "Together these used 19 vCPU-minutes."]}}